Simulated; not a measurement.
{"series": "XPS lines: interstitial H in a stack of nitrided SiO₂ on 4H-SiC(11-20), by its depth at interface 2, 4H-SiC(11-20) under nitrided SiO₂", "what_changes": "its depth. The atom with the hole differs too, as each member says", "about": "These values are gathered from the members' own records, and the series may have further members that aren't given here. A pair of members is compared in the methods that have both. The methods disagree on it if two put it in opposite orders, each by more than any stated margin, and it's otherwise too close to tell if one is within that margin. Signs are counted likewise. A percentage is null where the mean size is within the margin. Agreement between methods doesn't show that they're right.", "quantities": [{"quantity": "the change that the defect makes in an atom's O 1s binding energy, in eV, with the defect in charge +1", "methods_and_checks": ["XPS binding energies by ΔSCF in VASP 6.6.1, with plane waves to 420 eV and PAW potentials, in the screened hybrid HSE06, the meta-GGA r²SCAN and the GGA PBEsol, each self-consistent. A binding energy is the total energy with one core electron taken from one atom, less the ground state's, with the atoms held. The valence electrons relax about the hole. The hole is spherical and has no spin, and the other core electrons are frozen, so there are no multiplets, spin–orbit splittings, satellites or widths. The structures were relaxed beforehand in our DFT code's HSE06. The runs have the one k-point (¼, ¼, ¼). The electron leaves the cell, and the hole's periodic images are removed by this study's own solution of Komsa and Pasquarello's model, with the layers' calculated optical permittivities. That leaves a lone hole at its nearest interface, with the thick layer on each side going on for ever, and with any layer of under 8.5 Å between them as it is. No layer has free carriers. The defect has the lowest form that a search found near its site, from starts that were built by rule or proposed by learned potentials. It's named as it was built, and its bonds show what it became. Only a few of the added and near atoms have a hole. Most near ones were picked for a bond to an added atom or for the largest change of their potential in our DFT code, so they aren't typical. Each charge has the spin that a search for lower electronic states found in our DFT code, and keeps it with the hole. Of the charges that stayed at the defect, those given are up to three that HSE06 has lowest as the Fermi level crosses the gap of 4H-SiC, with the one at its top, and the neutral one of a bare O vacancy. None under −4 was tried, and those over +4 only for some impurities and added protons. The defect's own images are removed by that model too, with static permittivities, and its cell is lined up with the clean stack at the far atoms. Each binding energy is calculated as a difference from the same line in a gas, and put on an absolute scale by the measured O 1s at 539.9 eV in H₂O (as given in Huang, J. Chem. Theory Comput., 20, 7990, 2024). A shift uses no measured value. The valence edge of 4H-SiC is its bulk's, at the layer's middle in the clean stack, in each functional's own bands, and a crystal's includes spin–orbit coupling. Its distance from this cell's last filled level is our DFT code's, with r²SCAN's for PBEsol. A measurement from the Fermi level is higher by that level's height over the edge. Against measurements, this study's HSE06 values (r²SCAN's at metals) were off on average by 0.32 eV (28.4%) in 55 shifts of atoms at interfaces or defects (with the right sign in 50 of the 51 of 0.3 eV or more), 0.33 eV (12.1%) in 16 shifts between layers (with the right sign in 16 of the 16 of 0.3 eV or more) and 0.42 eV (42% of a typical shift of 1 eV) in 38 lines counted from another element's or from a metal's Fermi level. Our marks are 25% with nine right signs in ten for each of the first two groups, and 0.5 eV for the third. By those, the first misses. Without GeO₂'s values, whose miss led us to change Ge's PAW file, the first group was 0.29 eV (26.6%) off, and the first misses. 49 more measured values have no calculated one. A measured peak's assignment to a bonding is itself often inferred, and some were measured on another shell, as Ga's and Ge's 3d. Of the shifts in the first two groups, O's 12 were 0.50 eV (32.1%) off. As a test of the frozen core, HSE06's shifts between gas molecules were set against all-electron ΔSCF in PySCF: O 1s was, on average over 15 shifts, 0.02 eV (1%) off. Each value is one atom's, in one small model, and atoms of one bonding differ by a few tenths of an eV in a glass. The core is frozen but for the hole."], "members": [{"member": "interstitial H, 3.1 Å into the amorphous SiO₂ from interface 1: O202, 5.8 Å from the defect's centre, with bonds to two Si", "HSE06": 0.47, "r²SCAN": 0.47, "PBEsol": 0.43}, {"member": "interstitial H, 3.1 Å into the amorphous SiO₂ from interface 1: O205, bonded to the added H, with bonds to two Si and one H", "HSE06": 4.28, "r²SCAN": 4.24, "PBEsol": 4.0}, {"member": "interstitial H, 0.1 Å into the amorphous SiO₂ from interface 2: O202, 6.2 Å from the defect's centre, with bonds to two Si", "HSE06": 0.35, "r²SCAN": 0.35, "PBEsol": 0.32}, {"member": "interstitial H, at interface 2: O202, 5.3 Å from the defect's centre, with bonds to two Si", "HSE06": 0.36, "r²SCAN": 0.36, "PBEsol": 0.33}], "agreement": {"margin": 0.1, "all methods": {"on_each_member's_sign": {"agree": 4, "disagree": 0}, "on_each_pair's_order": {"agree": 4, "disagree": 0, "too_close_to_tell": 2}}, "r²SCAN against HSE06": {"on_each_member's_sign": {"agree": 4, "disagree": 0}, "on_each_pair's_order": {"agree": 5, "disagree": 0, "too_close_to_tell": 1}, "mean_difference": -0.01, "mean_absolute_difference_as_percent_of_the_mean_size": 0.7, "mean_absolute_difference_in_changes_between_members_as_percent_of_their_mean_size": 1.0}, "PBEsol against HSE06": {"on_each_member's_sign": {"agree": 4, "disagree": 0}, "on_each_pair's_order": {"agree": 4, "disagree": 0, "too_close_to_tell": 2}, "mean_difference": -0.095, "mean_absolute_difference_as_percent_of_the_mean_size": 7.0, "mean_absolute_difference_in_changes_between_members_as_percent_of_their_mean_size": 6.4}}}, {"quantity": "the change that the defect makes in an atom's Si 2p binding energy, in eV, with the defect in charge +1", "methods_and_checks": ["XPS binding energies by ΔSCF in VASP 6.6.1, with plane waves to 420 eV and PAW potentials, in the screened hybrid HSE06, the meta-GGA r²SCAN and the GGA PBEsol, each self-consistent. A binding energy is the total energy with one core electron taken from one atom, less the ground state's, with the atoms held. The valence electrons relax about the hole. The hole is spherical and has no spin, and the other core electrons are frozen, so there are no multiplets, spin–orbit splittings, satellites or widths. The structures were relaxed beforehand in our DFT code's HSE06. The runs have the one k-point (¼, ¼, ¼). The electron leaves the cell, and the hole's periodic images are removed by this study's own solution of Komsa and Pasquarello's model, with the layers' calculated optical permittivities. That leaves a lone hole at its nearest interface, with the thick layer on each side going on for ever, and with any layer of under 8.5 Å between them as it is. No layer has free carriers. The defect has the lowest form that a search found near its site, from starts that were built by rule or proposed by learned potentials. It's named as it was built, and its bonds show what it became. Only a few of the added and near atoms have a hole. Most near ones were picked for a bond to an added atom or for the largest change of their potential in our DFT code, so they aren't typical. Each charge has the spin that a search for lower electronic states found in our DFT code, and keeps it with the hole. Of the charges that stayed at the defect, those given are up to three that HSE06 has lowest as the Fermi level crosses the gap of 4H-SiC, with the one at its top, and the neutral one of a bare O vacancy. None under −4 was tried, and those over +4 only for some impurities and added protons. The defect's own images are removed by that model too, with static permittivities, and its cell is lined up with the clean stack at the far atoms. Each binding energy is calculated as a difference from the same line in a gas, and put on an absolute scale by the measured Si 2p at 107.3 eV in SiH₄ (as given in Ozaki, arXiv:1607.05544, 2016). A shift uses no measured value. The valence edge of 4H-SiC is its bulk's, at the layer's middle in the clean stack, in each functional's own bands, and a crystal's includes spin–orbit coupling. Its distance from this cell's last filled level is our DFT code's, with r²SCAN's for PBEsol. A measurement from the Fermi level is higher by that level's height over the edge. Against measurements, this study's HSE06 values (r²SCAN's at metals) were off on average by 0.32 eV (28.4%) in 55 shifts of atoms at interfaces or defects (with the right sign in 50 of the 51 of 0.3 eV or more), 0.33 eV (12.1%) in 16 shifts between layers (with the right sign in 16 of the 16 of 0.3 eV or more) and 0.42 eV (42% of a typical shift of 1 eV) in 38 lines counted from another element's or from a metal's Fermi level. Our marks are 25% with nine right signs in ten for each of the first two groups, and 0.5 eV for the third. By those, the first misses. Without GeO₂'s values, whose miss led us to change Ge's PAW file, the first group was 0.29 eV (26.6%) off, and the first misses. 49 more measured values have no calculated one. A measured peak's assignment to a bonding is itself often inferred, and some were measured on another shell, as Ga's and Ge's 3d. Of the shifts in the first two groups, Si's 36 were 0.20 eV (10.8%) off. As a test of the frozen core, HSE06's shifts between gas molecules were set against all-electron ΔSCF in PySCF: Si 2p was, on average over 5 shifts, 0.26 eV (12%) too large. Each value is one atom's, in one small model, and atoms of one bonding differ by a few tenths of an eV in a glass. The core is frozen but for the hole."], "members": [{"member": "interstitial H, 3.1 Å into the amorphous SiO₂ from interface 1: Si173, 6.1 Å from the defect's centre, with bonds to four O", "HSE06": 0.48, "r²SCAN": 0.48, "PBEsol": 0.44}, {"member": "interstitial H, 0.1 Å into the amorphous SiO₂ from interface 2: Si173, 6.0 Å from the defect's centre, with bonds to four O", "HSE06": 0.37, "r²SCAN": 0.37, "PBEsol": 0.34}, {"member": "interstitial H, at interface 2: Si1, 3.4 Å from the defect's centre, with bonds to two C, one H and one N", "HSE06": 0.53, "r²SCAN": 0.52, "PBEsol": 0.48}, {"member": "interstitial H, at interface 2: Si173, 5.2 Å from the defect's centre, with bonds to four O", "HSE06": 0.35, "r²SCAN": 0.35, "PBEsol": 0.32}, {"member": "interstitial H, at interface 2: Si176, 4.6 Å from the defect's centre, with bonds to three O and one C", "HSE06": 0.47, "r²SCAN": 0.46, "PBEsol": 0.42}, {"member": "interstitial H, 1.9 Å into the 4H-SiC from interface 2: Si3, 2.0 Å from the defect's centre, with bonds to two N, one C and one O", "HSE06": 1.16, "r²SCAN": 1.13, "PBEsol": 1.05}, {"member": "interstitial H, 1.9 Å into the 4H-SiC from interface 2: Si53, 4.2 Å from the defect's centre, with bonds to four C", "HSE06": 0.4, "r²SCAN": 0.4, "PBEsol": 0.37}, {"member": "interstitial H, 3.3 Å into the 4H-SiC from interface 2: Si37, bonded to the added H, with bonds to three C and one H", "HSE06": 1.16, "r²SCAN": 1.11, "PBEsol": 1.02}, {"member": "interstitial H, 3.3 Å into the 4H-SiC from interface 2: Si39, 3.4 Å from the defect's centre, with bonds to four C", "HSE06": 0.53, "r²SCAN": 0.51, "PBEsol": 0.47}, {"member": "interstitial H, 4.8 Å into the 4H-SiC from interface 2: Si25, 3.0 Å from the defect's centre, with bonds to three C and one N", "HSE06": 1.15, "r²SCAN": 1.11, "PBEsol": 1.01}, {"member": "interstitial H, 4.8 Å into the 4H-SiC from interface 2: Si71, 4.5 Å from the defect's centre, with bonds to four C", "HSE06": 0.39, "r²SCAN": 0.38, "PBEsol": 0.35}], "agreement": {"margin": 0.1, "all methods": {"on_each_member's_sign": {"agree": 11, "disagree": 0}, "on_each_pair's_order": {"agree": 32, "disagree": 0, "too_close_to_tell": 23}}, "r²SCAN against HSE06": {"on_each_member's_sign": {"agree": 11, "disagree": 0}, "on_each_pair's_order": {"agree": 35, "disagree": 0, "too_close_to_tell": 20}, "mean_difference": -0.0155, "mean_absolute_difference_as_percent_of_the_mean_size": 2.4, "mean_absolute_difference_in_changes_between_members_as_percent_of_their_mean_size": 5.5}, "PBEsol against HSE06": {"on_each_member's_sign": {"agree": 11, "disagree": 0}, "on_each_pair's_order": {"agree": 32, "disagree": 0, "too_close_to_tell": 23}, "mean_difference": -0.0655, "mean_absolute_difference_as_percent_of_the_mean_size": 10.3, "mean_absolute_difference_in_changes_between_members_as_percent_of_their_mean_size": 13.0}}}, {"quantity": "the change that the defect makes in an atom's O 1s binding energy, in eV, with the defect in charge −1", "methods_and_checks": ["XPS binding energies by ΔSCF in VASP 6.6.1, with plane waves to 420 eV and PAW potentials, in the screened hybrid HSE06, the meta-GGA r²SCAN and the GGA PBEsol, each self-consistent. A binding energy is the total energy with one core electron taken from one atom, less the ground state's, with the atoms held. The valence electrons relax about the hole. The hole is spherical and has no spin, and the other core electrons are frozen, so there are no multiplets, spin–orbit splittings, satellites or widths. The structures were relaxed beforehand in our DFT code's HSE06. The runs have the one k-point (¼, ¼, ¼). The electron leaves the cell, and the hole's periodic images are removed by this study's own solution of Komsa and Pasquarello's model, with the layers' calculated optical permittivities. That leaves a lone hole at its nearest interface, with the thick layer on each side going on for ever, and with any layer of under 8.5 Å between them as it is. No layer has free carriers. The defect has the lowest form that a search found near its site, from starts that were built by rule or proposed by learned potentials. It's named as it was built, and its bonds show what it became. Only a few of the added and near atoms have a hole. Most near ones were picked for a bond to an added atom or for the largest change of their potential in our DFT code, so they aren't typical. Each charge has the spin that a search for lower electronic states found in our DFT code, and keeps it with the hole. Of the charges that stayed at the defect, those given are up to three that HSE06 has lowest as the Fermi level crosses the gap of 4H-SiC, with the one at its top, and the neutral one of a bare O vacancy. None under −4 was tried, and those over +4 only for some impurities and added protons. The defect's own images are removed by that model too, with static permittivities, and its cell is lined up with the clean stack at the far atoms. Each binding energy is calculated as a difference from the same line in a gas, and put on an absolute scale by the measured O 1s at 539.9 eV in H₂O (as given in Huang, J. Chem. Theory Comput., 20, 7990, 2024). A shift uses no measured value. The valence edge of 4H-SiC is its bulk's, at the layer's middle in the clean stack, in each functional's own bands, and a crystal's includes spin–orbit coupling. Its distance from this cell's last filled level is our DFT code's, with r²SCAN's for PBEsol. A measurement from the Fermi level is higher by that level's height over the edge. Against measurements, this study's HSE06 values (r²SCAN's at metals) were off on average by 0.32 eV (28.4%) in 55 shifts of atoms at interfaces or defects (with the right sign in 50 of the 51 of 0.3 eV or more), 0.33 eV (12.1%) in 16 shifts between layers (with the right sign in 16 of the 16 of 0.3 eV or more) and 0.42 eV (42% of a typical shift of 1 eV) in 38 lines counted from another element's or from a metal's Fermi level. Our marks are 25% with nine right signs in ten for each of the first two groups, and 0.5 eV for the third. By those, the first misses. Without GeO₂'s values, whose miss led us to change Ge's PAW file, the first group was 0.29 eV (26.6%) off, and the first misses. 49 more measured values have no calculated one. A measured peak's assignment to a bonding is itself often inferred, and some were measured on another shell, as Ga's and Ge's 3d. Of the shifts in the first two groups, O's 12 were 0.50 eV (32.1%) off. As a test of the frozen core, HSE06's shifts between gas molecules were set against all-electron ΔSCF in PySCF: O 1s was, on average over 15 shifts, 0.02 eV (1%) off. Each value is one atom's, in one small model, and atoms of one bonding differ by a few tenths of an eV in a glass. The core is frozen but for the hole."], "members": [{"member": "interstitial H, 3.5 Å into the amorphous SiO₂ from interface 2: O202, 2.2 Å from the defect's centre, with bonds to two Si", "note": "Another record of it has -2.32 in PBEsol.", "HSE06": -2.46, "r²SCAN": -2.42, "PBEsol": -2.31}, {"member": "interstitial H, 3.5 Å into the amorphous SiO₂ from interface 2: O205, 5.4 Å from the defect's centre, with bonds to two Si", "HSE06": -0.53, "r²SCAN": -0.52, "PBEsol": -0.49}], "agreement": {"margin": 0.1, "all methods": {"on_each_member's_sign": {"agree": 2, "disagree": 0}, "on_each_pair's_order": {"agree": 1, "disagree": 0}}, "r²SCAN against HSE06": {"on_each_member's_sign": {"agree": 2, "disagree": 0}, "on_each_pair's_order": {"agree": 1, "disagree": 0}, "mean_difference": 0.025, "mean_absolute_difference_as_percent_of_the_mean_size": 1.7, "mean_absolute_difference_in_changes_between_members_as_percent_of_their_mean_size": 1.6}, "PBEsol against HSE06": {"on_each_member's_sign": {"agree": 2, "disagree": 0}, "on_each_pair's_order": {"agree": 1, "disagree": 0}, "mean_difference": 0.095, "mean_absolute_difference_as_percent_of_the_mean_size": 6.4, "mean_absolute_difference_in_changes_between_members_as_percent_of_their_mean_size": 5.7}}}, {"quantity": "the change that the defect makes in an atom's Si 2p binding energy, in eV, with the defect in charge −1", "methods_and_checks": ["XPS binding energies by ΔSCF in VASP 6.6.1, with plane waves to 420 eV and PAW potentials, in the screened hybrid HSE06, the meta-GGA r²SCAN and the GGA PBEsol, each self-consistent. A binding energy is the total energy with one core electron taken from one atom, less the ground state's, with the atoms held. The valence electrons relax about the hole. The hole is spherical and has no spin, and the other core electrons are frozen, so there are no multiplets, spin–orbit splittings, satellites or widths. The structures were relaxed beforehand in our DFT code's HSE06. The runs have the one k-point (¼, ¼, ¼). The electron leaves the cell, and the hole's periodic images are removed by this study's own solution of Komsa and Pasquarello's model, with the layers' calculated optical permittivities. That leaves a lone hole at its nearest interface, with the thick layer on each side going on for ever, and with any layer of under 8.5 Å between them as it is. No layer has free carriers. The defect has the lowest form that a search found near its site, from starts that were built by rule or proposed by learned potentials. It's named as it was built, and its bonds show what it became. Only a few of the added and near atoms have a hole. Most near ones were picked for a bond to an added atom or for the largest change of their potential in our DFT code, so they aren't typical. Each charge has the spin that a search for lower electronic states found in our DFT code, and keeps it with the hole. Of the charges that stayed at the defect, those given are up to three that HSE06 has lowest as the Fermi level crosses the gap of 4H-SiC, with the one at its top, and the neutral one of a bare O vacancy. None under −4 was tried, and those over +4 only for some impurities and added protons. The defect's own images are removed by that model too, with static permittivities, and its cell is lined up with the clean stack at the far atoms. Each binding energy is calculated as a difference from the same line in a gas, and put on an absolute scale by the measured Si 2p at 107.3 eV in SiH₄ (as given in Ozaki, arXiv:1607.05544, 2016). A shift uses no measured value. The valence edge of 4H-SiC is its bulk's, at the layer's middle in the clean stack, in each functional's own bands, and a crystal's includes spin–orbit coupling. Its distance from this cell's last filled level is our DFT code's, with r²SCAN's for PBEsol. A measurement from the Fermi level is higher by that level's height over the edge. Against measurements, this study's HSE06 values (r²SCAN's at metals) were off on average by 0.32 eV (28.4%) in 55 shifts of atoms at interfaces or defects (with the right sign in 50 of the 51 of 0.3 eV or more), 0.33 eV (12.1%) in 16 shifts between layers (with the right sign in 16 of the 16 of 0.3 eV or more) and 0.42 eV (42% of a typical shift of 1 eV) in 38 lines counted from another element's or from a metal's Fermi level. Our marks are 25% with nine right signs in ten for each of the first two groups, and 0.5 eV for the third. By those, the first misses. Without GeO₂'s values, whose miss led us to change Ge's PAW file, the first group was 0.29 eV (26.6%) off, and the first misses. 49 more measured values have no calculated one. A measured peak's assignment to a bonding is itself often inferred, and some were measured on another shell, as Ga's and Ge's 3d. Of the shifts in the first two groups, Si's 36 were 0.20 eV (10.8%) off. As a test of the frozen core, HSE06's shifts between gas molecules were set against all-electron ΔSCF in PySCF: Si 2p was, on average over 5 shifts, 0.26 eV (12%) too large. Each value is one atom's, in one small model, and atoms of one bonding differ by a few tenths of an eV in a glass. The core is frozen but for the hole."], "members": [{"member": "interstitial H, 3.5 Å into the amorphous SiO₂ from interface 2: Si173, bonded to the added H, with bonds to four O and one H", "note": "Another record of it has -2.27 in r²SCAN.", "HSE06": -2.29, "r²SCAN": -2.26, "PBEsol": -2.18}, {"member": "interstitial H, 2.4 Å into the amorphous SiO₂ from interface 2: Si1, 5.7 Å from the defect's centre, with bonds to two C, one H and one N", "HSE06": -1.0, "r²SCAN": -0.98, "PBEsol": -0.9}, {"member": "interstitial H, 2.4 Å into the amorphous SiO₂ from interface 2: Si176, bonded to the added H, with bonds to three O and one H", "HSE06": -0.62, "r²SCAN": -0.6, "PBEsol": -0.58}, {"member": "interstitial H, 3.7 Å into the 4H-SiC from interface 2: Si37, bonded to the added H, with bonds to four C and one H", "HSE06": -0.6, "r²SCAN": -0.59, "PBEsol": -0.55}, {"member": "interstitial H, 3.7 Å into the 4H-SiC from interface 2: Si39, bonded to the added H, with bonds to four C and one H", "HSE06": -0.64, "r²SCAN": -0.63, "PBEsol": -0.59}, {"member": "interstitial H, 3.8 Å into the 4H-SiC from interface 2: Si3, 3.5 Å from the defect's centre, with bonds to two N, one C and one O", "HSE06": -0.53, "r²SCAN": -0.53, "PBEsol": -0.49}, {"member": "interstitial H, 3.8 Å into the 4H-SiC from interface 2: Si53, bonded to the added H, with bonds to four C and one H", "HSE06": -0.62, "r²SCAN": -0.61, "PBEsol": -0.58}, {"member": "interstitial H, 6.8 Å into the 4H-SiC from interface 2: Si25, 4.7 Å from the defect's centre, with bonds to three C and one N", "HSE06": -0.41, "r²SCAN": -0.4, "PBEsol": -0.38}, {"member": "interstitial H, 6.8 Å into the 4H-SiC from interface 2: Si71, bonded to the added H, with bonds to four C and one H", "HSE06": -0.57, "r²SCAN": -0.56, "PBEsol": -0.53}], "agreement": {"margin": 0.1, "all methods": {"on_each_member's_sign": {"agree": 9, "disagree": 0}, "on_each_pair's_order": {"agree": 21, "disagree": 0, "too_close_to_tell": 15}}, "r²SCAN against HSE06": {"on_each_member's_sign": {"agree": 9, "disagree": 0}, "on_each_pair's_order": {"agree": 21, "disagree": 0, "too_close_to_tell": 15}, "mean_difference": 0.0133, "mean_absolute_difference_as_percent_of_the_mean_size": 1.6, "mean_absolute_difference_in_changes_between_members_as_percent_of_their_mean_size": 1.9}, "PBEsol against HSE06": {"on_each_member's_sign": {"agree": 9, "disagree": 0}, "on_each_pair's_order": {"agree": 21, "disagree": 0, "too_close_to_tell": 15}, "mean_difference": 0.0556, "mean_absolute_difference_as_percent_of_the_mean_size": 6.9, "mean_absolute_difference_in_changes_between_members_as_percent_of_their_mean_size": 5.8}}}, {"quantity": "the change that the defect makes in an atom's N 1s binding energy, in eV, with the defect in charge −1", "methods_and_checks": ["XPS binding energies by ΔSCF in VASP 6.6.1, with plane waves to 420 eV and PAW potentials, in the screened hybrid HSE06, the meta-GGA r²SCAN and the GGA PBEsol, each self-consistent. A binding energy is the total energy with one core electron taken from one atom, less the ground state's, with the atoms held. The valence electrons relax about the hole. The hole is spherical and has no spin, and the other core electrons are frozen, so there are no multiplets, spin–orbit splittings, satellites or widths. The structures were relaxed beforehand in our DFT code's HSE06. The runs have the one k-point (¼, ¼, ¼). The electron leaves the cell, and the hole's periodic images are removed by this study's own solution of Komsa and Pasquarello's model, with the layers' calculated optical permittivities. That leaves a lone hole at its nearest interface, with the thick layer on each side going on for ever, and with any layer of under 8.5 Å between them as it is. No layer has free carriers. The defect has the lowest form that a search found near its site, from starts that were built by rule or proposed by learned potentials. It's named as it was built, and its bonds show what it became. Only a few of the added and near atoms have a hole. Most near ones were picked for a bond to an added atom or for the largest change of their potential in our DFT code, so they aren't typical. Each charge has the spin that a search for lower electronic states found in our DFT code, and keeps it with the hole. Of the charges that stayed at the defect, those given are up to three that HSE06 has lowest as the Fermi level crosses the gap of 4H-SiC, with the one at its top, and the neutral one of a bare O vacancy. None under −4 was tried, and those over +4 only for some impurities and added protons. The defect's own images are removed by that model too, with static permittivities, and its cell is lined up with the clean stack at the far atoms. Each binding energy is calculated as a difference from the same line in a gas, and put on an absolute scale by the measured N 1s at 405.56 eV in NH₃ (as given in Huang, J. Chem. Theory Comput., 20, 7990, 2024). A shift uses no measured value. The valence edge of 4H-SiC is its bulk's, at the layer's middle in the clean stack, in each functional's own bands, and a crystal's includes spin–orbit coupling. Its distance from this cell's last filled level is our DFT code's, with r²SCAN's for PBEsol. A measurement from the Fermi level is higher by that level's height over the edge. Against measurements, this study's HSE06 values (r²SCAN's at metals) were off on average by 0.32 eV (28.4%) in 55 shifts of atoms at interfaces or defects (with the right sign in 50 of the 51 of 0.3 eV or more), 0.33 eV (12.1%) in 16 shifts between layers (with the right sign in 16 of the 16 of 0.3 eV or more) and 0.42 eV (42% of a typical shift of 1 eV) in 38 lines counted from another element's or from a metal's Fermi level. Our marks are 25% with nine right signs in ten for each of the first two groups, and 0.5 eV for the third. By those, the first misses. Without GeO₂'s values, whose miss led us to change Ge's PAW file, the first group was 0.29 eV (26.6%) off, and the first misses. 49 more measured values have no calculated one. A measured peak's assignment to a bonding is itself often inferred, and some were measured on another shell, as Ga's and Ge's 3d. As a test of the frozen core, HSE06's shifts between gas molecules were set against all-electron ΔSCF in PySCF: N 1s was, on average over 5 shifts, 0.07 eV (2%) off. Each value is one atom's, in one small model, and atoms of one bonding differ by a few tenths of an eV in a glass. The core is frozen but for the hole."], "members": [{"member": "interstitial H, 3.5 Å into the amorphous SiO₂ from interface 2: N12, 5.9 Å from the defect's centre, with bonds to three Si", "HSE06": -0.33, "r²SCAN": -0.33, "PBEsol": -0.3}, {"member": "interstitial H, 3.5 Å into the amorphous SiO₂ from interface 2: N2, 5.1 Å from the defect's centre, with bonds to three Si", "HSE06": -0.34, "r²SCAN": -0.34, "PBEsol": -0.31}, {"member": "interstitial H, 2.4 Å into the amorphous SiO₂ from interface 2: N16, 4.4 Å from the defect's centre, with bonds to three Si", "HSE06": -0.51, "r²SCAN": -0.5, "PBEsol": -0.46}, {"member": "interstitial H, 3.8 Å into the 4H-SiC from interface 2: N10, 3.6 Å from the defect's centre, with bonds to three Si", "HSE06": -0.49, "r²SCAN": -0.48, "PBEsol": -0.45}], "agreement": {"margin": 0.1, "all methods": {"on_each_member's_sign": {"agree": 4, "disagree": 0}, "on_each_pair's_order": {"agree": 4, "disagree": 0, "too_close_to_tell": 2}}, "r²SCAN against HSE06": {"on_each_member's_sign": {"agree": 4, "disagree": 0}, "on_each_pair's_order": {"agree": 4, "disagree": 0, "too_close_to_tell": 2}, "mean_difference": 0.005, "mean_absolute_difference_as_percent_of_the_mean_size": 1.2, "mean_absolute_difference_in_changes_between_members_as_percent_of_their_mean_size": 5.8}, "PBEsol against HSE06": {"on_each_member's_sign": {"agree": 4, "disagree": 0}, "on_each_pair's_order": {"agree": 4, "disagree": 0, "too_close_to_tell": 2}, "mean_difference": 0.0375, "mean_absolute_difference_as_percent_of_the_mean_size": 9.0, "mean_absolute_difference_in_changes_between_members_as_percent_of_their_mean_size": 10.1}}}, {"quantity": "the change that the defect makes in an atom's N 1s binding energy, in eV, with the defect in charge +1", "methods_and_checks": ["XPS binding energies by ΔSCF in VASP 6.6.1, with plane waves to 420 eV and PAW potentials, in the screened hybrid HSE06, the meta-GGA r²SCAN and the GGA PBEsol, each self-consistent. A binding energy is the total energy with one core electron taken from one atom, less the ground state's, with the atoms held. The valence electrons relax about the hole. The hole is spherical and has no spin, and the other core electrons are frozen, so there are no multiplets, spin–orbit splittings, satellites or widths. The structures were relaxed beforehand in our DFT code's HSE06. The runs have the one k-point (¼, ¼, ¼). The electron leaves the cell, and the hole's periodic images are removed by this study's own solution of Komsa and Pasquarello's model, with the layers' calculated optical permittivities. That leaves a lone hole at its nearest interface, with the thick layer on each side going on for ever, and with any layer of under 8.5 Å between them as it is. No layer has free carriers. The defect has the lowest form that a search found near its site, from starts that were built by rule or proposed by learned potentials. It's named as it was built, and its bonds show what it became. Only a few of the added and near atoms have a hole. Most near ones were picked for a bond to an added atom or for the largest change of their potential in our DFT code, so they aren't typical. Each charge has the spin that a search for lower electronic states found in our DFT code, and keeps it with the hole. Of the charges that stayed at the defect, those given are up to three that HSE06 has lowest as the Fermi level crosses the gap of 4H-SiC, with the one at its top, and the neutral one of a bare O vacancy. None under −4 was tried, and those over +4 only for some impurities and added protons. The defect's own images are removed by that model too, with static permittivities, and its cell is lined up with the clean stack at the far atoms. Each binding energy is calculated as a difference from the same line in a gas, and put on an absolute scale by the measured N 1s at 405.56 eV in NH₃ (as given in Huang, J. Chem. Theory Comput., 20, 7990, 2024). A shift uses no measured value. The valence edge of 4H-SiC is its bulk's, at the layer's middle in the clean stack, in each functional's own bands, and a crystal's includes spin–orbit coupling. Its distance from this cell's last filled level is our DFT code's, with r²SCAN's for PBEsol. A measurement from the Fermi level is higher by that level's height over the edge. Against measurements, this study's HSE06 values (r²SCAN's at metals) were off on average by 0.32 eV (28.4%) in 55 shifts of atoms at interfaces or defects (with the right sign in 50 of the 51 of 0.3 eV or more), 0.33 eV (12.1%) in 16 shifts between layers (with the right sign in 16 of the 16 of 0.3 eV or more) and 0.42 eV (42% of a typical shift of 1 eV) in 38 lines counted from another element's or from a metal's Fermi level. Our marks are 25% with nine right signs in ten for each of the first two groups, and 0.5 eV for the third. By those, the first misses. Without GeO₂'s values, whose miss led us to change Ge's PAW file, the first group was 0.29 eV (26.6%) off, and the first misses. 49 more measured values have no calculated one. A measured peak's assignment to a bonding is itself often inferred, and some were measured on another shell, as Ga's and Ge's 3d. As a test of the frozen core, HSE06's shifts between gas molecules were set against all-electron ΔSCF in PySCF: N 1s was, on average over 5 shifts, 0.07 eV (2%) off. Each value is one atom's, in one small model, and atoms of one bonding differ by a few tenths of an eV in a glass. The core is frozen but for the hole."], "members": [{"member": "interstitial H, 0.1 Å into the amorphous SiO₂ from interface 2: N12, bonded to the added H, with bonds to three Si and one H", "HSE06": 2.86, "r²SCAN": 2.83, "PBEsol": 2.64}, {"member": "interstitial H, at interface 2: N16, bonded to the added H, with bonds to three Si and one H", "HSE06": 2.91, "r²SCAN": 2.88, "PBEsol": 2.69}, {"member": "interstitial H, at interface 2: N2, bonded to the added H, with bonds to three Si and one H", "HSE06": 2.88, "r²SCAN": 2.86, "PBEsol": 2.67}, {"member": "interstitial H, 1.9 Å into the 4H-SiC from interface 2: N10, bonded to the added H, with bonds to three Si and one H", "HSE06": 2.41, "r²SCAN": 2.39, "PBEsol": 2.21}], "agreement": {"margin": 0.1, "all methods": {"on_each_member's_sign": {"agree": 4, "disagree": 0}, "on_each_pair's_order": {"agree": 3, "disagree": 0, "too_close_to_tell": 3}}, "r²SCAN against HSE06": {"on_each_member's_sign": {"agree": 4, "disagree": 0}, "on_each_pair's_order": {"agree": 3, "disagree": 0, "too_close_to_tell": 3}, "mean_difference": -0.025, "mean_absolute_difference_as_percent_of_the_mean_size": 0.9, "mean_absolute_difference_in_changes_between_members_as_percent_of_their_mean_size": 2.6}, "PBEsol against HSE06": {"on_each_member's_sign": {"agree": 4, "disagree": 0}, "on_each_pair's_order": {"agree": 3, "disagree": 0, "too_close_to_tell": 3}, "mean_difference": -0.213, "mean_absolute_difference_as_percent_of_the_mean_size": 7.7, "mean_absolute_difference_in_changes_between_members_as_percent_of_their_mean_size": 4.6}}}, {"quantity": "the change that the defect makes in an atom's C 1s binding energy, in eV, with the defect in charge +1", "methods_and_checks": ["XPS binding energies by ΔSCF in VASP 6.6.1, with plane waves to 420 eV and PAW potentials, in the screened hybrid HSE06, the meta-GGA r²SCAN and the GGA PBEsol, each self-consistent. A binding energy is the total energy with one core electron taken from one atom, less the ground state's, with the atoms held. The valence electrons relax about the hole. The hole is spherical and has no spin, and the other core electrons are frozen, so there are no multiplets, spin–orbit splittings, satellites or widths. The structures were relaxed beforehand in our DFT code's HSE06. The runs have the one k-point (¼, ¼, ¼). The electron leaves the cell, and the hole's periodic images are removed by this study's own solution of Komsa and Pasquarello's model, with the layers' calculated optical permittivities. That leaves a lone hole at its nearest interface, with the thick layer on each side going on for ever, and with any layer of under 8.5 Å between them as it is. No layer has free carriers. The defect has the lowest form that a search found near its site, from starts that were built by rule or proposed by learned potentials. It's named as it was built, and its bonds show what it became. Only a few of the added and near atoms have a hole. Most near ones were picked for a bond to an added atom or for the largest change of their potential in our DFT code, so they aren't typical. Each charge has the spin that a search for lower electronic states found in our DFT code, and keeps it with the hole. Of the charges that stayed at the defect, those given are up to three that HSE06 has lowest as the Fermi level crosses the gap of 4H-SiC, with the one at its top, and the neutral one of a bare O vacancy. None under −4 was tried, and those over +4 only for some impurities and added protons. The defect's own images are removed by that model too, with static permittivities, and its cell is lined up with the clean stack at the far atoms. Each binding energy is calculated as a difference from the same line in a gas, and put on an absolute scale by the measured C 1s at 290.91 eV in CH₄ (as given in Huang, J. Chem. Theory Comput., 20, 7990, 2024). A shift uses no measured value. The valence edge of 4H-SiC is its bulk's, at the layer's middle in the clean stack, in each functional's own bands, and a crystal's includes spin–orbit coupling. Its distance from this cell's last filled level is our DFT code's, with r²SCAN's for PBEsol. A measurement from the Fermi level is higher by that level's height over the edge. Against measurements, this study's HSE06 values (r²SCAN's at metals) were off on average by 0.32 eV (28.4%) in 55 shifts of atoms at interfaces or defects (with the right sign in 50 of the 51 of 0.3 eV or more), 0.33 eV (12.1%) in 16 shifts between layers (with the right sign in 16 of the 16 of 0.3 eV or more) and 0.42 eV (42% of a typical shift of 1 eV) in 38 lines counted from another element's or from a metal's Fermi level. Our marks are 25% with nine right signs in ten for each of the first two groups, and 0.5 eV for the third. By those, the first misses. Without GeO₂'s values, whose miss led us to change Ge's PAW file, the first group was 0.29 eV (26.6%) off, and the first misses. 49 more measured values have no calculated one. A measured peak's assignment to a bonding is itself often inferred, and some were measured on another shell, as Ga's and Ge's 3d. As a test of the frozen core, HSE06's shifts between gas molecules were set against all-electron ΔSCF in PySCF: C 1s was, on average over 6 shifts, 0.09 eV (2%) off, mostly too large. Each value is one atom's, in one small model, and atoms of one bonding differ by a few tenths of an eV in a glass. The core is frozen but for the hole."], "members": [{"member": "interstitial H, 3.3 Å into the 4H-SiC from interface 2: C18, bonded to the added H, with bonds to three Si and one H", "HSE06": 1.66, "r²SCAN": 1.67, "PBEsol": 1.52}, {"member": "interstitial H, 4.8 Å into the 4H-SiC from interface 2: C36, bonded to the added H, with bonds to three Si and one H", "HSE06": 1.66, "r²SCAN": 1.68, "PBEsol": 1.53}], "agreement": {"margin": 0.1, "all methods": {"on_each_member's_sign": {"agree": 2, "disagree": 0}, "on_each_pair's_order": {"agree": 0, "disagree": 0, "too_close_to_tell": 1}}, "r²SCAN against HSE06": {"on_each_member's_sign": {"agree": 2, "disagree": 0}, "on_each_pair's_order": {"agree": 0, "disagree": 0, "too_close_to_tell": 1}, "mean_difference": 0.015, "mean_absolute_difference_as_percent_of_the_mean_size": 0.9, "mean_absolute_difference_in_changes_between_members_as_percent_of_their_mean_size": null}, "PBEsol against HSE06": {"on_each_member's_sign": {"agree": 2, "disagree": 0}, "on_each_pair's_order": {"agree": 0, "disagree": 0, "too_close_to_tell": 1}, "mean_difference": -0.135, "mean_absolute_difference_as_percent_of_the_mean_size": 8.1, "mean_absolute_difference_in_changes_between_members_as_percent_of_their_mean_size": null}}}, {"quantity": "the change that the defect makes in an atom's C 1s binding energy, in eV, with the defect in charge −1", "methods_and_checks": ["XPS binding energies by ΔSCF in VASP 6.6.1, with plane waves to 420 eV and PAW potentials, in the screened hybrid HSE06, the meta-GGA r²SCAN and the GGA PBEsol, each self-consistent. A binding energy is the total energy with one core electron taken from one atom, less the ground state's, with the atoms held. The valence electrons relax about the hole. The hole is spherical and has no spin, and the other core electrons are frozen, so there are no multiplets, spin–orbit splittings, satellites or widths. The structures were relaxed beforehand in our DFT code's HSE06. The runs have the one k-point (¼, ¼, ¼). The electron leaves the cell, and the hole's periodic images are removed by this study's own solution of Komsa and Pasquarello's model, with the layers' calculated optical permittivities. That leaves a lone hole at its nearest interface, with the thick layer on each side going on for ever, and with any layer of under 8.5 Å between them as it is. No layer has free carriers. The defect has the lowest form that a search found near its site, from starts that were built by rule or proposed by learned potentials. It's named as it was built, and its bonds show what it became. Only a few of the added and near atoms have a hole. Most near ones were picked for a bond to an added atom or for the largest change of their potential in our DFT code, so they aren't typical. Each charge has the spin that a search for lower electronic states found in our DFT code, and keeps it with the hole. Of the charges that stayed at the defect, those given are up to three that HSE06 has lowest as the Fermi level crosses the gap of 4H-SiC, with the one at its top, and the neutral one of a bare O vacancy. None under −4 was tried, and those over +4 only for some impurities and added protons. The defect's own images are removed by that model too, with static permittivities, and its cell is lined up with the clean stack at the far atoms. Each binding energy is calculated as a difference from the same line in a gas, and put on an absolute scale by the measured C 1s at 290.91 eV in CH₄ (as given in Huang, J. Chem. Theory Comput., 20, 7990, 2024). A shift uses no measured value. The valence edge of 4H-SiC is its bulk's, at the layer's middle in the clean stack, in each functional's own bands, and a crystal's includes spin–orbit coupling. Its distance from this cell's last filled level is our DFT code's, with r²SCAN's for PBEsol. A measurement from the Fermi level is higher by that level's height over the edge. Against measurements, this study's HSE06 values (r²SCAN's at metals) were off on average by 0.32 eV (28.4%) in 55 shifts of atoms at interfaces or defects (with the right sign in 50 of the 51 of 0.3 eV or more), 0.33 eV (12.1%) in 16 shifts between layers (with the right sign in 16 of the 16 of 0.3 eV or more) and 0.42 eV (42% of a typical shift of 1 eV) in 38 lines counted from another element's or from a metal's Fermi level. Our marks are 25% with nine right signs in ten for each of the first two groups, and 0.5 eV for the third. By those, the first misses. Without GeO₂'s values, whose miss led us to change Ge's PAW file, the first group was 0.29 eV (26.6%) off, and the first misses. 49 more measured values have no calculated one. A measured peak's assignment to a bonding is itself often inferred, and some were measured on another shell, as Ga's and Ge's 3d. As a test of the frozen core, HSE06's shifts between gas molecules were set against all-electron ΔSCF in PySCF: C 1s was, on average over 6 shifts, 0.09 eV (2%) off, mostly too large. Each value is one atom's, in one small model, and atoms of one bonding differ by a few tenths of an eV in a glass. The core is frozen but for the hole."], "members": [{"member": "interstitial H, 3.7 Å into the 4H-SiC from interface 2: C18, 2.2 Å from the defect's centre, with bonds to four Si", "HSE06": -0.7, "r²SCAN": -0.69, "PBEsol": -0.62}, {"member": "interstitial H, 6.8 Å into the 4H-SiC from interface 2: C36, 3.7 Å from the defect's centre, with bonds to four Si", "HSE06": -0.57, "r²SCAN": -0.56, "PBEsol": -0.52}], "agreement": {"margin": 0.1, "all methods": {"on_each_member's_sign": {"agree": 2, "disagree": 0}, "on_each_pair's_order": {"agree": 0, "disagree": 0, "too_close_to_tell": 1}}, "r²SCAN against HSE06": {"on_each_member's_sign": {"agree": 2, "disagree": 0}, "on_each_pair's_order": {"agree": 1, "disagree": 0}, "mean_difference": 0.01, "mean_absolute_difference_as_percent_of_the_mean_size": 1.6, "mean_absolute_difference_in_changes_between_members_as_percent_of_their_mean_size": 0.0}, "PBEsol against HSE06": {"on_each_member's_sign": {"agree": 2, "disagree": 0}, "on_each_pair's_order": {"agree": 0, "disagree": 0, "too_close_to_tell": 1}, "mean_difference": 0.065, "mean_absolute_difference_as_percent_of_the_mean_size": 10.2, "mean_absolute_difference_in_changes_between_members_as_percent_of_their_mean_size": 23.1}}}]}